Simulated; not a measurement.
{"formula": "CuAlTe2", "space_group": "I-42d", "property": "point defect", "of": {"defect": "Eu on Cu's site"}, "method": {"name": "r²SCAN+rVV10 supercell at one k-point, searched from several starting structures in PBEsol, corrected for its size, and set against HSE06's band edges", "program": "VASP 6.6.1, with our DFT code for the band edges and the permittivity, and pydefect 0.10.1 for the correction", "known_error": "Levels of a 4f shell weren't checked against measurement, but in r²SCAN Eu's lay 1.1 and 2.9 eV nearer the valence band, in two crystals, than an empirical model of spectra puts them; formation energies were 0.5 eV off for Schottky and Frenkel pairs, nearly all in halides, and a like calculation of neutral oxygen vacancies was 0.8 eV off."}, "notes": ["Charges from +2 to 0 were calculated, in a supercell of 48 atoms whose images lie 11.2 Å apart. There, at one mean-value k-point, away from Γ, VASP relaxed eight defect structures with PBEsol, and then, with r²SCAN+rVV10, the best at each charge that the defect held. A relaxation stops, often at its first step in the second functional, once it is predicted to gain under 4 meV more in the first or 8 meV in the second, and that gain is counted. One that runs out of steps may have up to 50 meV left. The size correction (after Kumagai and Oba) uses a static permittivity of 9.9 to 10.3 by axis.", "Where Eu has a partly filled d or f shell, its levels are less sure, since r²SCAN misplaces such a shell. Spin–orbit coupling is left out, though it is strong in the f shell of Eu. No run was made at a negative charge, since the search stops where PBEsol shows no level of the defect's own for more electrons, so such a state isn't ruled out.", "The remaining notes are on the crystal's structure and ground state.", "r²SCAN+rVV10 puts Cu's and Ag's filled d levels too high, so such a compound's gap is typically 0.6 to 1.1 eV too narrow, and can close.", "With spin–orbit coupling a gap in r²SCAN+rVV10 is usually too narrow, so it needn't be nearer the real one than the gap without."], "values": {"host_band_gap_eV": 2.26, "stable_charges": [1, 0], "further_charges_may_be_stable": true, "transition_levels": [{"charges": "+1/0", "above_valence_band_eV": 1.8, "below_conduction_band_eV": 0.46}], "formation_energy_with_fermi_level_at_valence_band_top_eV": {"+2": 1.93, "+1": 1.53, "0": 3.33}, "formation_energy_with_fermi_level_in_mid_gap_eV": 2.66, "growth_for_these_energies": {"favours_the_defect": "most", "chemical_potentials_from_elements_at_0_K_eV": {"Eu": -3.58, "Cu": 0.0}, "in_equilibrium_with": ["elemental Cu", "solid EuAl₂Te₄ (structure by analogy)"]}, "unpaired_electrons": {"+1": 7, "0": 8}, "capture_of_a_carrier": {"charge_before": 0, "captures": "hole", "zero_phonon_line_eV": 1.8, "relaxation_energy_eV": 0.53, "mean_phonon_energy_meV": 20, "huang_rhys_factor": 26.4, "classical_barrier_to_nonradiative_capture_eV": 0.75, "emission_peak_if_radiative_eV": 1.27, "emission_width_at_300_K_eV": 0.4}}, "structure": {"cell": {"a": 6.014, "c": 11.955}, "sites": [["Cu", "4a", 0, 0, 0], ["Al", "4b", 0, 0, 0.5], ["Te", "8d", 0.2408, 0.25, 0.125]], "relaxed_in": "r²SCAN+rVV10", "starting_structure": "a calculated one from the Materials Project"}, "ground_state": {"method": "r²SCAN+rVV10", "program": "our DFT code", "energy_above_hull_meV_per_atom": 0, "magnetic_order": "none"}, "notes_on_the_results": {"notes": ["Aligned by the mean electrostatic potential, HSE06's valence-band top lies 0.48 eV below r²SCAN+rVV10's, and its conduction-band bottom 0.07 eV above r²SCAN+rVV10's, whose gap is 1.71 eV with the supercell's settings. These values leave out spin–orbit coupling, which narrows the ground state's gap by 0.16 eV. Unless it is said below, a deep level stays put while those edges move, so its depth changes by that edge's shift.", "At a charge of +1, with seven unpaired electrons and 99% of the atoms' spin on one Eu, it has 5 Te at 2.95 to 3.50 Å, 1 Cu at 3.06 Å and 2 Al at 3.27 Å, where Cu had 4 Te at 2.57 Å, and lies 1.7 Å off the site. At a charge of 0, with eight unpaired electrons and 95% of the atoms' spin on one Eu, it has 4 Te at 2.96 to 3.45 Å, 2 Al at 3.18 to 3.58 Å and 1 Cu at 3.30 Å, where Cu had 4 Te at 2.57 Å, and lies 1.2 Å off the site.", "At a charge of 0 the defect can capture a hole from the valence-band top, which frees 1.80 eV. The atoms then move, by 9.4 amu^½ Å in mass-weighted distance, and give 0.53 eV to phonons, so the emission peaks at 1.27 eV. Of that relaxation, 0.07 eV is the correction for the cell's size, mostly for the ions' polarisation beyond it. The motion and its forces are only those within the cell. By the forces that set off that motion, the phonons' mean energy is 20 meV, and so the Huang–Rhys factor is 26. That makes the band 0.24 eV wide at half its height in the cold, and 0.40 eV at 300 K. The two states' parabolas cross 0.75 eV up, which is the classical barrier to capture without light. Any error in HSE06's gap passes into these energies. Stiff modes rule the phonons' mean energy, so the Huang–Rhys factor is a lower bound. This isn't the light of a transition within Eu's own d or f shells, which wasn't calculated. In our tests in GaN, this method's emission peaks were 0.15 to 0.9 eV too low.", "At a charge of +2, where it isn't stable, the last carriers may be the band's own, which only so small a cell holds near the defect. Each charge's spin was set by Hund's rule. Only the nearest neighbours are listed, so longer bonds may be left out."]}, "run_times": {"this_property": ["Our DFT code, r²SCAN single point, 2 runs (8 atoms): 8 s (75 k-points) and 12 s (200 k-points) on 4 vCPUs (AMD EPYC).", "Our DFT code, r²SCAN single point with band energies, 3 runs (8 atoms): from 6 s (5×5×5 k-mesh, bands at 4 k-points) to 10 s (75 k-points, bands at 49 k-points) on 4 vCPUs (AMD EPYC), summing to 23 s.", "Our DFT code, HSE06 single point with band energies (8 atoms, 75 k-points, bands at 4 k-points): 73 s on 16 vCPUs (AMD EPYC).", "Our DFT code, r²SCAN DFPT Γ-point phonons, permittivity and Born charges with their ground state (8 atoms, 75 k-points, 7×7×7 k-mesh for the density and further k-points of its own for the field's response): 46 s on 16 vCPUs (AMD EPYC).", "pydefect, finite-size charge corrections, 9 runs: 2 to 3 s each on 4 vCPUs (AMD EPYC), summing to 19 s.", "Its runs, timed or not, include those on the perfect crystal, and any on an element, but not those behind its hull of competing phases."]}}